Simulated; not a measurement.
{"formula": "AlVO3", "space_group": "Pnma", "property": "refractive index and optical absorption", "method": {"name": "r²SCAN+U by independent particles, moved to HSE06's gap, without excitons, local fields, phonons or spin–orbit coupling", "program": "dft", "known_error": "We have no test on magnets, and in our tests on 54 other crystals with direct gaps over 1.2 eV, it missed the refractive index measured below the gap by 3% on average."}, "notes": ["In a magnet one shift for all transitions is crude, and those within an ion's own shell, which colour many such crystals, are missing.", "The onsets share the error of HSE06's gap. In our tests on seven magnetic oxides of Ti or V, HSE06's gap was 0.9 to 2.2 eV wider than the measured one.", "Coordinates of k are in the reciprocal axes of the conventional cell.", "The remaining notes are on the crystal's structure and ground state.", "In our tests on oxides, the gap in r²SCAN with a U missed measured ones by 0.5 eV on average, and was about as often too wide as too narrow.", "r²SCAN+U can choose the wrong magnetic order, or give one to a crystal that really has none."], "structure": {"cell": {"a": 5.159, "b": 6.901, "c": 4.992}, "sites": [["Al", "4a", 0, 0, 0], ["V", "4c", 0.0578, 0.25, 0.4908], ["O", "4c", 0.4349, 0.25, 0.3864], ["O", "8d", 0.1733, 0.5548, 0.3329]], "relaxed_in": "r²SCAN+U (U = 1 eV on V)", "starting_structure": "a calculated one from the Open Quantum Materials Database"}, "values": {"refractive_index_at_long_wavelengths": 2.1, "electronic_permittivity": 4.39, "refractive_index_at_589_nm": 2.16, "refractive_index_at_589_nm_by_polarisation": {"along a": 2.16, "along b": 2.24, "along c": 2.1}, "birefringence_at_long_wavelengths": 0.114, "birefringence_at_589_nm": 0.136, "abbe_number": 20, "onset_of_direct_absorption_at_1_per_μm_eV": 3.43, "onset_above_band_gap_eV": 0.22, "onset_of_direct_absorption_at_10_per_μm_eV": 3.7, "direct_absorption_at_589_nm_per_μm": 0, "efficiency_of_an_ideal_solar_cell_0.5_μm_thick_by_direct_absorption_percent": 1.5}, "ground_state": {"method": "r²SCAN+U", "program": "dft", "energy_above_hull_meV_per_atom": 88, "magnetic_order": "ferromagnetic"}, "notes_on_the_results": {"notes": ["Every transition is moved up by 1.52 eV, which makes the least direct gap 3.37 eV, as in HSE06. The band gap in HSE06 is 3.21 eV, and without phonons nothing is absorbed between the two.", "The transition across r²SCAN+U's least direct gap, at a point near k = (0, 0, 0.19), is forbidden or nearly so: its Kane energy 2|p|²/m is under 0.01 eV. No transition at that point up to 3.0 eV higher has a mean Kane energy of 1 eV.", "The polarisations' onsets lie close together: their spread, from where one reaches 1 per μm to where all do, is 0.01 eV.", "Up to 10 eV, the mean ε₂, smoothed, has peaks of 2.6 at 4.2 eV, 6.0 at 7.4 eV and 5.9 at 8.2 eV.", "The remaining notes are on the crystal's structure and ground state.", "Another structure of this formula, one from the Materials Project in space group R-3, lies 65 meV per atom below the crystal.", "The gap depends on the magnetic order: on the k-points of the final runs in r²SCAN+U, an order with opposed spins at +5.8 meV per V has a gap about 0.3 eV wider than the given order's."]}, "run_times": {"this_property": ["HSE06 single point with band energies (20 atoms, 54 k-points, bands at 8 k-points, spin-polarised): 48 s on 16 vCPUs (AMD EPYC).", "r²SCAN+U single point with independent-particle optics, 2 runs (20 atoms, 240 k-points, spin-polarised): 32 s (1 k-point for the optics, 46 empty bands) and 9.2 min (66 empty bands) on 16 vCPUs (AMD EPYC).", "Together these used 2.8 vCPU-hours."]}}